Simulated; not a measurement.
{"formula": "SrAl2SiO3N2", "space_group": "P2_12_12_1", "property": "surface energy and band edges", "of": {"face": "(0 1 0)", "termination": "Sr, with N (out of AlN) at 0.19 Å, Al (out of AlN) at 0.58 Å and O at 1.40 Å beneath it as cut"}, "method": {"name": "r²SCAN on a slab, with HSE06 for the band edges that are marked so", "program": "dft", "known_error": "In our tests on ten faces, ionisation energies were on average 0.4 eV off in HSE06 and 0.8 in r²SCAN, and up to 1.1 and 1.7 too low (MgO), and seven faces' affinities 0.3 and 0.4 eV off on average, and up to 0.9 and 1.2; the surface energy is untested."}, "notes": ["Those differ slightly, which adds to the error of any difference between the runs, and can by itself fail a check.", "The band edges are the crystal's own, and leave out the face's states in the gap.", "The cut isn't flat, but goes round some atoms.", "The cut breaks 10.8 Sr–O (2.65 to 2.91 Å), 3.6 Al–N (1.87 Å), 3.6 Si–N (1.72 Å) and 3.6 Sr–N (3.07 Å) bonds per nm², besides 3.6 Sr–O (3.20 Å) contacts, for the two new faces together.", "The slab is bare and stoichiometric. A learned potential (PET-OMat) chose its cut and starting positions, from which r²SCAN relaxed it, with its middle held. A reconstruction may have been missed.", "The remaining notes are on the crystal's structure and ground state.", "The gap in r²SCAN is typically 20 to 30% too narrow, by our tests."], "caution": "Some of these results are doubtful; see the notes after them.", "structure": {"cell": {"a": 4.934, "b": 8.066, "c": 11.311}, "sites": [["Sr", "4a", 0.0155, 0.0429, 0.164], ["Al", "4a", 0.0032, 0.1632, 0.8382], ["Al", "4a", 0.0143, 0.4715, 0.0427], ["Si", "4a", 0.0031, 0.2979, 0.5747], ["O", "4a", 0.0452, 0.3466, 0.9169], ["O", "4a", 0.1276, 0.2084, 0.6955], ["O", "4a", 0.1517, 0.3689, 0.1679], ["N", "4a", 0.169, 0.9804, 0.9044], ["N", "4a", 0.21, 0.6565, 0.9922]], "relaxed_in": "r²SCAN", "starting_structure": "a calculated one from the Materials Project", "slab": {"atoms": 108, "thickness_A": 24.2, "surface_cell": {"a": 4.93, "b": 11.31, "gamma": 90.0}}}, "values": {"surface_energy_J_per_m2": 2.23, "ionisation_energy_eV": 6.01, "electron_affinity_eV": 1.55, "ionisation_energy_hse06_eV": 6.62, "electron_affinity_hse06_eV": 1.33, "gap_at_face_eV": 2.08, "filled_surface_states_above_valence_top_eV": 1.66, "empty_surface_states_below_conduction_bottom_eV": 0.71, "tensile_surface_stress_averaged_over_directions_N_per_m": -1.3, "outer_atoms_move_out_from_slab_middle_A": {"Sr": -0.35}}, "ground_state": {"method": "r²SCAN", "program": "dft", "energy_above_hull_meV_per_atom": 3, "magnetic_order": "none"}, "notes_on_the_results": {"notes": ["The face's states suggest that broken Si–N bonds are left dangling, and a face that rebonds can have a far lower energy and other band edges.", "Another cut of this face gives 2.27 J/m²."]}, "run_times": {"this_property": ["The learned potential PET-OMat, first guess at the structure, which DFT may not use (36 atoms): 9 s on 4 vCPUs (AMD EPYC).", "The learned potential PET-OMat, screening and relaxations of candidate slabs, 4 runs: from 96 s (at most 128 atoms, 1 face) to 9.7 min (at most 128 atoms, 11 faces) on 16 vCPUs (Intel Xeon), summing to 20 min.", "r²SCAN relaxation in a fixed cell, 8 runs (8 k-points, cell with vacuum): from 19 s (36 atoms, 5 steps) to 1.7 min (108 atoms, 6 steps) on 16 vCPUs (AMD EPYC), summing to 8.6 min.", "r²SCAN single point, 11 runs (cell with vacuum): from 12 s (72 atoms, 3 k-points) to 62 s (108 atoms, 10 k-points) on 16 vCPUs (AMD EPYC), summing to 6.4 min.", "r²SCAN single point, 4 runs (36 atoms): from 27 s (6 k-points, cell with vacuum) to 41 s (40 k-points) on 4 vCPUs (AMD EPYC), summing to 2.3 min.", "r²SCAN single point with band energies, 4 runs (cell with vacuum): from 99 s (72 atoms, 15 k-points, bands at 22 k-points) to 2.9 min (108 atoms, 10 k-points, bands at 18 k-points) on 16 vCPUs (AMD EPYC), summing to 9.4 min.", "r²SCAN single point with band energies, 2 runs (36 atoms, bands at 1 k-point): 16 s (18 k-points) and 24 s (30 k-points) on 4 vCPUs (AMD EPYC).", "HSE06 single point (36 atoms, 18 k-points): 28 s on 16 vCPUs (AMD EPYC).", "HSE06 single point, 4 runs (cell with vacuum): from 4.2 min (36 atoms, 6 k-points) to 22 min (72 atoms, 6 k-points) on 16 vCPUs (AMD EPYC), summing to 63 min.", "Together these used 29 vCPU-hours.", "These runs were for 4 cuts of its faces together."]}}